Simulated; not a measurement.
{"formula": "YAgSb2", "space_group": "P4/nmm", "property": "surface energy and work function", "of": {"face": "(0 0 1)", "termination": "half a plane of Sb, with Y at 2.49 Å beneath it as cut"}, "method": {"name": "r²SCAN on a slab", "program": "dft", "known_error": "In our r²SCAN tests, work functions were 0.2 eV too low on average and up to 0.7 (37 faces of 16 crystals), and five elements' mean surface energies within 21% of measurement; compounds' are untested."}, "notes": ["The surface stress is rough: in our test on one face of a metal, it went from 0.8 to 1.9 N/m with the mesh and the thickness.", "The cut leaves half of one plane on each side, and a face that ends in a whole plane can have very different values.", "The cut breaks 21.7 Y–Sb (3.28 Å) and 10.9 Sb–Sb (3.03 Å) bonds per nm², for the two new faces together.", "The slab is bare and stoichiometric. A learned potential (PET-OMat) chose its cut and starting positions, from which r²SCAN relaxed it. A reconstruction may have been missed, and no other thickness was tried.", "The values leave out spin–orbit coupling."], "values": {"surface_energy_J_per_m2": 0.7, "work_function_eV": 4.82, "tensile_surface_stress_averaged_over_directions_N_per_m": 0.3, "outer_atoms_move_out_from_slab_middle_A": {"Sb": {"least": -0.27, "greatest": 0.11}}}, "structure": {"origin_choice": 2, "cell": {"a": 4.289, "c": 10.705}, "sites": [["Y", "2c", 0.25, 0.25, 0.2675], ["Ag", "2a", 0.75, 0.25, 0], ["Sb", "2b", 0.75, 0.25, 0.5], ["Sb", "2c", 0.25, 0.25, 0.8197]], "relaxed_in": "r²SCAN", "starting_structure": "a calculated one from the Materials Project", "slab": {"atoms": 32, "thickness_A": 21.4, "surface_cell": {"a": 4.29, "b": 8.58, "gamma": 90.0}}}, "ground_state": {"method": "r²SCAN", "program": "dft", "energy_above_hull_meV_per_atom": 0, "magnetic_order": "none"}, "notes_on_the_results": {"notes": ["Another cut of this face gives 0.91 J/m², as the mean of its two sides."]}, "run_times": {"this_property": ["The learned potential PET-OMat, first guess at the structure, which DFT may not use (8 atoms): 14 s on 4 vCPUs (AMD EPYC).", "The learned potential PET-OMat, screening and relaxations of candidate slabs, 4 runs (at most 112 atoms): from 22 s (1 face) to 3.4 min (12 faces) on 16 vCPUs, summing to 4.9 min.", "r²SCAN relaxation in a fixed cell, 4 runs (cell with vacuum): from 19 s (16 atoms, 81 k-points, 5 steps) to 53 s (32 atoms, 27 k-points, 6 steps) on 16 vCPUs (AMD EPYC), summing to 2.5 min.", "r²SCAN single point, 6 runs: from 14 s (16 atoms, 169 k-points, cell with vacuum) to 43 s (32 atoms, 91 k-points, cell with vacuum) on 16 vCPUs (AMD EPYC), summing to 2.9 min.", "r²SCAN single point, 2 runs (8 atoms): 27 s (1,183 k-points) and 58 s (1,040 k-points) on 4 vCPUs (AMD EPYC).", "Together these used 2.9 vCPU-hours.", "These runs were for 4 cuts of its faces together."]}}